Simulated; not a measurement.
{"formula": "Na2BaNpCl8", "space_group": "P2/m", "property": "electric field gradients and quadrupole couplings", "method": {"name": "r²SCAN+U (U = 1 eV on Np)", "program": "dft", "known_error": "In our tests on 74 crystals, none a known magnet or with a U, 83 quadrupole couplings lay typically 10% from the measured ones, but small ones can be far off, and in four salts with nearly degenerate d orbitals Fe's Mössbauer splittings were mostly 1.6 to 3 times too large."}, "notes": ["The gradients are for atoms at rest. Vzz is the tensor's principal value of largest size. A coupling is the size of eQVzz/h, for the isotope's tabulated quadrupole moment Q (Stone, IAEA, INDC(NDS)-0833, 2021). A site's number counts its element's sites in the structure's order.", "Spin–orbit coupling is left out, which can move the gradients at and beside Np. In our tests it moved some heavy elements' by next to nothing, and Bi's in Bi₂Se₃ by over half.", "The gradients are those of the magnetic state, whose order, uneven filling of the orbitals or slight distortion can give a site a gradient or an asymmetry that the structure's symmetry forbids. Where it makes a site's atoms differ, the largest is given. An NQR line leaves out the hyperfine field of that order, which would split it.", "The remaining notes are on the crystal's structure and ground state.", "The ground state's moments on neptunium are the spins alone, without the orbital moments that spin–orbit coupling brings. The real moments on neptunium, and their order, may be quite different, or they may vanish.", "r²SCAN+U can choose the wrong magnetic order, or give one to a crystal that really has none."], "caution": "Some of these results are doubtful; see the notes after them.", "values": {"sites": {"Na": {"Vzz_1e21_V_per_m2": 0.42, "asymmetry": 0.76, "isotope": "23Na", "quadrupole_coupling_size_MHz": 1.05, "highest_NQR_line_MHz": 0.573}, "Ba": {"Vzz_1e21_V_per_m2": -15.0, "asymmetry": 0.72, "isotope": "137Ba", "quadrupole_coupling_size_MHz": 85.4, "highest_NQR_line_MHz": 46.3}, "Np": {"Vzz_1e21_V_per_m2": null}, "Cl1": {"Vzz_1e21_V_per_m2": 1.84, "asymmetry": 0.98, "isotope": "35Cl", "quadrupole_coupling_size_MHz": 3.64, "highest_NQR_line_MHz": 2.09}, "Cl2": {"Vzz_1e21_V_per_m2": 6.27, "asymmetry": 0.43, "Vzz_axis": "towards a neighbouring Np", "isotope": "35Cl", "quadrupole_coupling_size_MHz": 12.4, "highest_NQR_line_MHz": 6.38}, "Cl3": {"Vzz_1e21_V_per_m2": 5.35, "asymmetry": 0.81, "Vzz_axis": "towards a neighbouring Np", "isotope": "35Cl", "quadrupole_coupling_size_MHz": 10.6, "highest_NQR_line_MHz": 5.83}}}, "structure": {"cell": {"a": 6.419, "b": 8.959, "c": 6.491, "beta": 89.82}, "sites": [["Na", "2i", 0, 0.2368, 0], ["Ba", "1g", 0.5, 0, 0.5], ["Np", "1h", 0.5, 0.5, 0.5], ["Cl", "2m", 0.135, 0, 0.7734], ["Cl", "2n", 0.1818, 0.5, 0.75], ["Cl", "4o", 0.3363, 0.2872, 0.2727]], "relaxed_in": "r²SCAN+U (U = 1 eV on Np)", "starting_structure": "a calculated one from the Alexandria database"}, "ground_state": {"method": "r²SCAN+U", "program": "dft", "energy_above_hull_meV_per_atom": 69, "magnetic_order": "ferromagnetic", "kind_of_order_is_decided_in_this_method": false}, "notes_on_the_results": {"notes": ["In 10²¹ V/m², Vzz comes out as +9.88 (asymmetry 0.67) at Np. That isn't given as a value, since the f shell may be partly filled, and this calculation can't be relied on for which of its orbitals are filled.", "By Löwdin's projections, Cl1's p orbital along the axis of Vzz holds 1.89 electrons, and the two across it 1.89 each on average; Cl2's p orbital along the axis of Vzz holds 1.72 electrons, and the two across it 1.86 each on average; Cl3's p orbital along the axis of Vzz holds 1.73 electrons, and the two across it 1.84 each on average. These counts move charge from anions to cations, so they compare only between sites with like neighbours, and to about 0.03 electron. In our tests an imbalance of under 0.2 electron followed the gradient poorly.", "Where the asymmetry is near 1, Vzz's sign and axis say little.", "The remaining notes are on the crystal's structure and ground state.", "The magnetic order is undecided, since the lowest states are too close to rank with confidence.", "The electrons with a U may settle in several states, and this is the lowest that a search found in this cell."]}, "run_times": {"this_property": ["r²SCAN+U single point with electric field gradients (12 atoms, 96 k-points, spin-polarised): 34 s on 16 vCPUs (Intel Xeon).", "r²SCAN+U single point (12 atoms, 96 k-points, spin-polarised): 39 s on 16 vCPUs (Intel Xeon).", "Together these used 19 vCPU-minutes."]}}